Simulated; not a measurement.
{"material": "amorphous Sb₄₄Se₅₆", "family": "infrared chalcogenide glasses", "design": {"base": "Se", "second": "Sb", "second_percent": 44, "third": null, "third_percent": 0, "fourth": null, "fourth_percent": 0}, "nominal_atomic_percent": {"Sb": 44.0, "Se": 56.0}, "method": "One cell of this glass, which learned potentials quenched from the melt and DFT then relaxed. One cell's values scatter about the glass's. The melts were cooled under a load, which was chosen to bring six trial glasses near their measured densities. So fast a quench leaves more disorder than a real glass has, and the composition may really crystallise or unmix. VASP then calculated the cells in r²SCAN+rVV10 at one k-point, without spin. A cell counts as relaxed if no force is over 0.15 eV/Å. A learned potential proposes how the ions follow a strain or a field, and directions in which it slides are pinned. That can leave one cell's modulus a fifth too high. The moduli are Voigt's averages, an upper bound. Neighbours are counted within 0.4 Å of the sum of their covalent radii but not across four-membered rings, and their means are over the atoms. The mean bond length averages each kind of bond's median. The formation energy is from the elements' crystals and molecules, whose runs had their own cutoff and k-meshes, with no correction. The electrons' responses are plain r²SCAN's. The spectrum is of independent electrons on a finer mesh, with the empty bands raised by HSE06's shift. Tauc's line is fitted where α is 100,000 to 400,000 per cm. The index is at 1550 nm, from that spectrum alone. The index leaves out the defects' absorption, below the Tauc gap or under 0.25 eV in r²SCAN. A nearly gapless cell's index can be a fifth from the others'.", "check_against_measurements": {"summary": "Against measurements on chalcogenide films and glasses, this method's mean error, and its root-mean-square error in a change, were: density 3% low and 4% (32 cases, and 1 with no value); Young's modulus 14% low and 20% (32 cases); index 7% high and 11% (18 cases); dielectric constant κ 4% high and 24% (8 cases, and 2 with no value); Tauc gap 22% low and 29% (27 cases). Over amorphous materials of all sorts, they were 1% high and 2% for 50 bond lengths, and 1% high and 13% for 53 coordination numbers. Between like materials the Tauc gap did no better than predicting no change. There were too few cases to judge dielectric constant κ. No formation energy or thermal conductivity was compared.", "properties": {"density": {"bar": "met", "least_change_taken_as_resolved": "10%"}, "Young's modulus": {"bar": "missed, with an error in a change of 20%, against a bar of 13% and 44% for predicting no change", "least_change_taken_as_resolved": "22%"}, "refractive index": {"bar": "missed, with an error in a change of 11%, against a bar of 3.5% and 22% for predicting no change", "least_change_taken_as_resolved": "13%"}, "mean bond length": {"bar": "missed, with an error in a change of 2.7% among films, against a bar of 2% and 22% for predicting no change", "least_change_taken_as_resolved": "4%"}, "mean coordination number": {"bar": "missed, with an error in a change of 13% (15% among films), against a bar of 10% and 69% for predicting no change", "least_change_taken_as_resolved": "17%"}}, "failed": {"Tauc gap, between like materials": "an error in a change of 29%, against a bar of 9% and 24% for predicting no change"}}, "atoms_in_the_cell": {"Sb": 44, "Se": 56}, "density_g_per_cm3": 5.275, "youngs_modulus_gpa": 19.883, "mean_coordination": 2.52, "mean_bond_length_angstrom": 2.667, "formation_energy_ev_per_atom": -0.168, "bulk_modulus_gpa": 16.327, "shear_modulus_gpa": 7.665, "failures": [], "structure_from_the_learned_potential": {"cubic_cell_side_angstrom": 14.432, "positions_angstrom": {"Sb": [[11.31, 4.149, 12.93], [8.94, 3.765, 2.052], [10.682, 4.052, 10.166], [2.422, 7.098, 10.174], [6.548, 10.908, 1.998], [8.621, 7.477, 3.293], [10.455, 10.228, 1.804], [7.545, 1.459, 8.444], [11.739, 0.308, 12.115], [0.429, 5.273, 2.488], [14.321, 7.863, 5.047], [8.848, 11.91, 12.452], [13.548, 10.761, 13.757], [13.71, 12.689, 2.9], [9.593, 6.999, 14.211], [3.456, 3.195, 4.042], [8.447, 4.881, 7.492], [12.615, 7.751, 11.414], [4.576, 0.827, 12.986], [7.858, 10.026, 5.847], [14.014, 5.222, 8.297], [2.21, 2.483, 0.813], [5.706, 7.592, 13.046], [11.34, 1.457, 1.057], [4.849, 11.086, 12.747], [3.596, 8.434, 6.356], [0.903, 1.268, 9.837], [1.768, 7.527, 14.12], [4.577, 4.246, 0.718], [11.959, 12.362, 9.474], [6.955, 12.001, 8.985], [5.988, 6.456, 6.866], [4.202, 3.278, 7.951], [2.976, 10.903, 9.269], [10.812, 0.344, 4.857], [0.141, 11.227, 6.86], [10.675, 2.659, 6.646], [0.686, 0.378, 5.955], [2.272, 8.975, 3.777], [13.307, 2.455, 7.898], [6.089, 0.031, 4.334], [2.436, 12.516, 1.103], [11.907, 4.829, 5.161], [9.638, 9.247, 9.428]], "Se": [[2.704, 6.689, 2.538], [0.457, 5.169, 14.334], [7.566, 10.096, 10.98], [11.034, 10.725, 11.379], [4.405, 9.133, 0.261], [12.61, 8.274, 14.009], [8.728, 9.506, 14.389], [6.344, 12.637, 14.31], [8.818, 11.856, 3.004], [9.923, 8.597, 5.217], [0.901, 8.676, 11.708], [0.283, 13.927, 0.807], [4.664, 12.68, 10.224], [11.27, 1.446, 9.786], [3.56, 6.052, 12.761], [13.026, 0.921, 3.655], [13.391, 10.29, 9.002], [11.599, 3.862, 2.012], [4.118, 10.949, 6.919], [6.001, 2.921, 13.454], [6.88, 3.065, 6.461], [8.276, 13.664, 10.532], [9.156, 1.232, 2.876], [13.026, 13.383, 6.787], [5.302, 1.531, 9.707], [8.848, 5.139, 4.402], [9.462, 2.306, 13.815], [9.802, 6.876, 11.651], [13.009, 10.094, 5.14], [1.483, 12.818, 4.351], [2.074, 14.135, 8.152], [5.051, 12.108, 3.772], [13.151, 2.219, 13.211], [1.442, 8.275, 7.831], [0.465, 10.361, 1.516], [3.97, 0.486, 1.153], [13.198, 7.233, 2.758], [9.682, 11.229, 7.759], [13.521, 5.354, 11.281], [2.311, 2.079, 12.669], [3.468, 5.066, 5.787], [7.116, 6.105, 0.254], [3.954, 1.047, 5.498], [4.322, 8.858, 10.254], [8.069, 3.954, 9.979], [7.175, 8.621, 7.992], [0.026, 4.141, 5.774], [11.796, 6.352, 7.323], [6.332, 8.398, 4.055], [4.999, 5.547, 9.113], [2.002, 3.619, 9.427], [5.773, 3.423, 2.939], [7.315, 13.793, 6.556], [2.541, 12.256, 12.947], [13.741, 13.338, 11.281], [11.516, 12.126, 0.395]]}}, "structure_relaxed_by_dft": {"cubic_cell_side_angstrom": 14.547, "positions_angstrom": {"Sb": [[11.639, 4.221, 13.01], [8.951, 3.36, 1.588], [11.026, 3.929, 10.214], [2.512, 7.381, 10.111], [6.779, 10.812, 2.031], [8.739, 7.036, 3.257], [10.67, 10.234, 1.626], [7.688, 1.993, 9.281], [11.958, 0.407, 12.458], [0.291, 5.49, 2.514], [14.106, 8.32, 4.969], [8.856, 11.79, 12.116], [13.603, 10.926, 13.61], [13.887, 12.567, 2.631], [9.766, 7.088, 14.21], [3.233, 2.088, 4.197], [8.392, 4.974, 7.014], [12.761, 7.91, 11.31], [4.93, 0.803, 13.555], [7.999, 9.816, 5.612], [14.284, 5.388, 8.066], [2.209, 2.458, 0.89], [5.859, 7.629, 12.849], [11.716, 1.442, 1.454], [5.21, 11.415, 12.928], [3.449, 8.897, 6.394], [0.875, 1.411, 10.433], [1.966, 7.575, 14.044], [4.526, 4.308, 1.271], [11.811, 12.532, 9.31], [6.845, 12.066, 8.578], [5.91, 6.407, 6.679], [4.124, 3.143, 8.604], [2.953, 11.324, 9.463], [11.274, 0.159, 5.205], [14.526, 11.711, 6.53], [10.974, 2.482, 6.995], [0.782, 1.632, 6.455], [2.087, 9.27, 3.799], [13.512, 2.626, 8.428], [6.355, 14.163, 4.519], [2.471, 12.517, 1.096], [11.531, 4.933, 5.465], [9.58, 9.122, 9.293]], "Se": [[2.493, 6.663, 3.268], [0.617, 5.376, 14.394], [7.565, 9.931, 10.824], [11.054, 10.652, 11.154], [4.746, 9.318, 14.525], [12.739, 8.414, 13.912], [8.84, 9.527, 14.452], [6.462, 12.817, 0.248], [9.076, 11.7, 3.072], [9.978, 8.144, 5.261], [1.018, 8.81, 11.865], [0.362, 13.927, 0.531], [4.789, 13.077, 10.015], [10.744, 1.278, 10.333], [3.732, 6.074, 12.759], [13.213, 0.795, 3.584], [13.492, 10.662, 8.785], [11.53, 3.941, 2.187], [3.768, 11.416, 6.984], [6.234, 2.897, 14.429], [6.827, 2.895, 6.903], [8.343, 13.498, 10.199], [9.37, 0.934, 2.554], [13.141, 13.92, 6.995], [5.55, 2.208, 10.725], [8.206, 4.721, 4.247], [9.733, 2.527, 13.698], [10.097, 6.963, 11.656], [12.756, 10.583, 4.941], [1.495, 12.671, 4.02], [2.04, 0.293, 8.357], [5.358, 11.793, 4.013], [13.571, 2.402, 12.954], [1.373, 8.575, 7.928], [0.45, 10.391, 1.232], [3.875, 0.451, 1.466], [13.155, 7.462, 2.706], [9.668, 11.06, 7.611], [13.798, 5.594, 10.99], [2.846, 2.26, 12.944], [2.529, 3.666, 6.177], [7.309, 6.15, 14.477], [4.268, 0.358, 5.84], [4.366, 9.208, 10.233], [8.427, 4.418, 10.036], [6.92, 8.597, 7.741], [14.084, 4.515, 5.388], [11.883, 6.318, 7.724], [6.509, 8.221, 3.814], [4.955, 5.664, 9.017], [1.972, 3.81, 9.998], [5.287, 3.506, 3.64], [7.74, 13.82, 6.66], [2.867, 12.48, 12.979], [13.646, 13.489, 11.085], [11.539, 12.201, 0.175]]}}, "run_times": ["melt and quench on a learned NEP in LAMMPS, and an anneal on PET-MAD-S 1.6, 6 runs (100 atoms): 1,279 to 1,336 s each on 4 vCPUs (Intel Xeon).", "r²SCAN+rVV10 relaxation in VASP, 6 runs (100 atoms): 529 to 1,456 s each on 16 vCPUs (AMD EPYC, Intel Xeon).", "r²SCAN response to a field in VASP, 4 runs (100 atoms): 1,819 to 2,669 s each on 16 vCPUs (AMD EPYC, Intel Xeon).", "r²SCAN+rVV10 force constants in VASP, 4 runs (100 atoms): 430 to 772 s each on 16 vCPUs (AMD EPYC, Intel Xeon).", "r²SCAN+rVV10 elastic constants in VASP, 6 runs (100 atoms): 702 to 1,080 s each on 16 vCPUs (AMD EPYC, Intel Xeon).", "HSE06 levels in VASP, 4 runs (100 atoms): 176 to 412 s each on 16 vCPUs (AMD EPYC, Intel Xeon).", "r²SCAN optical spectrum in VASP, 4 runs (100 atoms): 327 to 624 s each on 16 vCPUs (AMD EPYC, Intel Xeon)."]}